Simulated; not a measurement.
{"formula": "Sr2CaF7", "space_group": "C2/m", "property": "band gap", "method": {"name": "HSE06, without phonons or spin–orbit coupling", "program": "dft", "known_error": "We have no test on such magnets, and in our tests on 44 magnetic insulators of 3d metals HSE06 missed the measured gap by 0.7 eV on average."}, "notes": ["The least direct gap is taken within one spin.", "HSE06's band edges were sought on its k-mesh, at points where the ground state's bands lie at or near their edges, and where its own levels pointed to a narrower gap. So a place that symmetry doesn't fix is usually taken from those bands, and is only rough.", "Coordinates of k are in the reciprocal axes of the conventional cell.", "The remaining notes are on the crystal's structure and ground state.", "r²SCAN can choose the wrong magnetic order, or give one to a crystal that really has none."], "caution": "The crystal's structure or ground state is in some doubt; see the notes after the results.", "structure": {"cell": {"a": 7.019, "b": 4.021, "c": 9.998, "beta": 92.13}, "sites": [["Sr", "4i", 0.3182, 0, 0.6769], ["Ca", "2a", 0, 0, 0], ["F", "2c", 0, 0, 0.5], ["F", "4i", 0.0111, 0, 0.2298], ["F", "4i", 0.3297, 0, 0.927], ["F", "4i", 0.3533, 0, 0.4076]], "relaxed_in": "r²SCAN", "starting_structure": "a calculated one from the Alexandria database"}, "values": {"band_gap_eV": 1.56, "gap_type": "indirect", "valence_top_at": "zone-boundary point k = (1, 0, 0)", "conduction_bottom_at": "near k = (0, 0.4, 0)", "least_direct_gap_eV": 1.6, "least_direct_gap_at": "zone-boundary point k = (0.5, 0.5, 0)", "sizes_of_the_largest_moments_within_atomic_spheres_μB": {"F": 0.77}}, "ground_state": {"method": "r²SCAN", "program": "dft", "energy_above_hull_meV_per_atom": 65, "band_gap_eV": 0.2, "magnetic_order": "ferromagnetic", "kind_of_order_is_decided_in_this_method": false}, "notes_on_the_results": {"notes": ["Both edges belong to the minority spin.", "The remaining notes are on the crystal's structure and ground state.", "The crystal's relaxation began in space group R-3m with 10 atoms in the primitive cell, and didn't keep that symmetry.", "The magnetic order is undecided, since the lowest states are too close to rank with confidence."]}, "run_times": {"this_property": ["HSE06 single point with band energies, 2 runs (10 atoms, 50 k-points, spin-polarised): 20 s (bands at 8 k-points) and 20 s (bands at 7 k-points) on 16 vCPUs (AMD EPYC)."]}}